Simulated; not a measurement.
{"formula": "Sr2Pt3CuSi4", "space_group": "P-4m2", "property": "relaxed structure and formation energy", "method": {"name": "r²SCAN", "program": "dft", "known_error": "On alloys and other crystals with few anions or none in our tests, it missed measured formation enthalpies by 0.05 eV per atom and volumes by 1.5% on average. Its competing phases and elements may have used one too. Put on one zero, their energies agreed within 0.13 meV per atom in nine of ten, but about one magnetic run in fifty ended in another state."}, "notes": ["A learned potential took the relaxation's first steps, and DFT finished it. No distortion of lower symmetry was looked for, except any that an order of spins or orbitals brings, so the crystal may be unstable against one.", "The values with spin–orbit coupling rest on a further run, with no atom moved. All the others leave it out.", "The hull is built from a list of measured and predicted phases of these elements, in the same method. Most of those were relaxed by a learned potential and then loosely by DFT, which in a few left the potential's cell as it was.", "In our tests the cohesive energies of 22 transition metals missed by 0.4 eV per atom on average, and a compound carries its elements' errors in proportion.", "The states at the Fermi level are averaged over about 0.1 eV.", "A label such as Pt1 counts that element's sites, in the structure's order.", "Our list of phases has no other structure of this formula, so none was compared."], "structure": {"cell": {"a": 4.278, "c": 9.9}, "sites": [["Sr", "2g", 0, 0.5, 0.2504], ["Pt", "1a", 0, 0, 0], ["Pt", "2g", 0, 0.5, 0.6221], ["Cu", "1b", 0.5, 0.5, 0], ["Si", "1c", 0.5, 0.5, 0.5], ["Si", "1d", 0, 0, 0.5], ["Si", "2g", 0, 0.5, 0.8745]], "relaxed_in": "r²SCAN", "before_relaxation": {"source": "a calculated one from the Alexandria database", "space_group": "P-4m2", "cell": {"a": 4.29, "c": 10.037}, "sites": [["Sr", "2g", 0, 0.5, 0.2506], ["Pt", "1a", 0, 0, 0], ["Pt", "2g", 0, 0.5, 0.6222], ["Cu", "1b", 0.5, 0.5, 0], ["Si", "1c", 0.5, 0.5, 0.5], ["Si", "1d", 0, 0, 0.5], ["Si", "2g", 0, 0.5, 0.8738]]}}, "values": {"formation_energy_eV_per_atom": -0.834, "energy_above_hull_meV_per_atom": 21, "cohesive_energy_eV_per_atom": 5.15, "band_gap_eV": 0.0, "states_at_fermi_level_per_eV_per_atom": 0.41, "unenhanced_sommerfeld_coefficient_mJ_per_K2_per_mol_of_atoms": 0.96, "density_g_per_cm3": 8.58, "volume_Å3_per_atom": 18.12, "magnetic_order": "none", "formation_energy_with_spin_orbit_eV_per_atom": -0.828, "band_gap_with_spin_orbit_eV": 0.0, "states_at_fermi_level_with_spin_orbit_per_eV_per_atom": 0.41, "dimensions_of_bonding": 3, "is_polar": false, "nearest_neighbours_Å": {"Pt–Si": 2.46, "Cu–Si": 2.47, "Sr–Si": 3.27}, "neighbours": {"Sr": "8 Si at 3.27 Å, 6 Pt (2 at 3.27 and 4 at 3.28 Å) and 2 Cu at 3.27 Å [1 more Si at 3.72 Å]", "Pt1": "4 Si at 2.47 Å, 4 Cu at 3.03 Å and 4 Sr at 3.27 Å", "Pt2": "5 Si (4 at 2.46 and 1 at 2.50 Å) and 4 Sr at 3.28 Å", "Cu": "4 Si at 2.47 Å, 4 Pt at 3.03 Å and 4 Sr at 3.27 Å", "Si1 and Si2": "4 Pt at 2.46 Å, 4 Si at 3.03 Å and 4 Sr at 3.27 Å", "Si3": "3 Pt (2 at 2.47 and 1 at 2.50 Å), 2 Cu at 2.47 Å and 4 Sr at 3.27 Å [1 more Sr at 3.72 Å]"}, "shortest_distances_of_other_pairs_Å": {"Pt–Pt": 3.87}, "lowest_mixture_of_other_formulas": [{"formula": "SrPt2Si2", "space_group": "C2/c", "share_of_atoms": 0.417, "formation_energy_eV_per_atom": -1.004, "structure_is_from": "our own calculations"}, {"formula": "Sr2Pt3Si5", "space_group": "Ibam", "share_of_atoms": 0.278, "formation_energy_eV_per_atom": -0.847, "structure_is_from": "Alexandria"}, {"formula": "SrCu9Si4", "space_group": "I4/mcm", "share_of_atoms": 0.156, "formation_energy_eV_per_atom": -0.243, "structure_is_from": "the Materials Project"}, {"formula": "SrPtSi", "space_group": "P2_13", "share_of_atoms": 0.15, "formation_energy_eV_per_atom": -1.095, "structure_is_from": "the Materials Project"}], "energy_above_that_mixture_meV_per_atom": 21}, "notes_on_the_results": {"notes": ["The formation energy is relative to fcc Sr (ferromagnetic in r²SCAN, unlike the real metal; the moments lower it by about 8 meV per atom), fcc Pt, fcc Cu and diamond Si.", "The relaxed crystal is itself among the listed phases, one from Alexandria.", "No lower state came from starting with parallel spins."]}, "run_times": {"relaxation_and_ground_state": ["The learned potential PET-MAD, first guess at the structure, which DFT may not use (10 atoms): 14 s on 4 vCPUs (AMD EPYC).", "r²SCAN single point, 5 runs (10 atoms): from 15 s (64 k-points, spin-polarised) to 21 s (192 k-points, spin-polarised, light settings) on 4 vCPUs (AMD EPYC), summing to 89 s.", "r²SCAN relaxation, 2 runs (10 atoms): 15 s (216 k-points, 5 steps) and 30 s (486 k-points, 4 steps) on 16 vCPUs.", "r²SCAN single point with band energies (10 atoms, 256 k-points, bands at 126 k-points): 13 s on 16 vCPUs (AMD EPYC).", "r²SCAN single point with density of states (10 atoms, 147 k-points, 1,176-point k-mesh for the density of states): 20 s on 4 vCPUs (AMD EPYC).", "r²SCAN+SOC single point with density of states (10 atoms, 147 k-points, 1,176-point k-mesh for the density of states): 48 s on 16 vCPUs (AMD EPYC).", "Together these used 36 vCPU-minutes."]}}